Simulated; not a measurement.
{"formula": "PbAlO(AsO4)", "space_group": "C2/c", "property": "relaxed structure and formation energy", "method": {"name": "r²SCAN", "program": "dft", "known_error": "On oxides and halides in our tests, it missed measured formation enthalpies by 0.07 eV per atom and volumes by 1% on average. Its competing phases and elements may have used any of our builds. Put on one zero, their energies agreed within 0.13 meV per atom in nine of ten, but about one magnetic run in fifty ended in another state."}, "notes": ["A learned potential took the relaxation's first steps, and DFT finished it. No distortion of lower symmetry was looked for, except any that an order of spins or orbitals brings, so the crystal may be unstable against one.", "The values with spin–orbit coupling rest on a further run, with no atom moved. All the others leave it out. In our tests on four compounds of Pb, formation energies lay 0.12 eV per atom below measured enthalpies on average without the coupling, and 0.03 below with it.", "The hull is built from a list of measured and predicted phases of these elements, in the same method. Most of those were relaxed by a learned potential and then loosely by DFT, which in a few left the potential's cell as it was.", "Without spin–orbit coupling, which lowers free atoms of Tl, Pb, Bi and Po, the cohesive energy is too high.", "A label such as O1 counts that element's sites, in the structure's order.", "The formation energy is relative to fcc Pb, fcc Al, black As (not its usual form) and O₂ molecules.", "Our list of phases has no other structure of this formula, so none was compared.", "The gap in r²SCAN is typically 20 to 30% too narrow, by our tests.", "With spin–orbit coupling a gap in r²SCAN is usually too narrow, so it needn't be nearer the real one than the gap without."], "structure": {"cell": {"a": 6.879, "b": 9.032, "c": 6.927, "beta": 113.03}, "sites": [["Pb", "4e", 0, 0.3136, 0.25], ["Al", "4a", 0, 0, 0], ["As", "4e", 0, 0.6891, 0.25], ["O", "4e", 0, 0.0594, 0.25], ["O", "8f", 0.0975, 0.1992, 0.609], ["O", "8f", 0.1938, 0.4149, 0.9214]], "relaxed_in": "r²SCAN", "before_relaxation": {"source": "a calculated one from the Alexandria database", "space_group": "C2/c", "cell": {"a": 6.985, "b": 9.138, "c": 7.001, "beta": 112.93}, "sites": [["Pb", "4e", 0, 0.3142, 0.25], ["Al", "4a", 0, 0, 0], ["As", "4e", 0, 0.6888, 0.25], ["O", "4e", 0, 0.0585, 0.25], ["O", "8f", 0.0982, 0.1989, 0.6075], ["O", "8f", 0.1929, 0.4168, 0.9228]]}}, "values": {"formation_energy_eV_per_atom": -1.968, "energy_above_hull_meV_per_atom": 52, "cohesive_energy_eV_per_atom": 4.9, "band_gap_eV": 3.75, "gap_is_direct": false, "least_direct_gap_eV": 3.91, "density_g_per_cm3": 6.53, "volume_Å3_per_atom": 12.38, "magnetic_order": "none", "formation_energy_with_spin_orbit_eV_per_atom": -1.927, "band_gap_with_spin_orbit_eV": 3.56, "least_direct_gap_with_spin_orbit_eV": 3.73, "dimensions_of_bonding": 3, "is_polar": false, "nearest_neighbours_Å": {"As–O": 1.68, "Al–O": 1.81, "Pb–O": 2.3}, "neighbours": {"Pb": "7 O at 2.30 to 2.82 Å [2 more O at 3.19 Å]", "Al": "6 O (2 at 1.81, 2 at 1.96 and 2 at 2.10 Å) [AlO₆ octahedron, uneven bonds, angles 85 to 95°]", "As": "4 O (2 at 1.68 and 2 at 1.71 Å) [AsO₄ tetrahedron]", "O1": "2 Al at 1.81 Å (146° apart) and 1 Pb at 2.30 Å", "O2": "1 As at 1.71 Å, 1 Al at 1.96 Å (As–O–Al 127°) and 2 Pb at 2.53 and 2.55 Å", "O3": "1 As at 1.68 Å, 1 Al at 2.10 Å (As–O–Al 145°) and 1 Pb at 2.82 Å"}, "shortest_distances_of_other_pairs_Å": {"Pb–Al": 3.32, "Al–Al": 3.46, "Pb–Pb": 3.98}, "lowest_mixture_of_other_formulas": [{"formula": "Pb3(AsO4)2", "space_group": "P2_1/c", "share_of_atoms": 0.542, "formation_energy_eV_per_atom": -1.453, "structure_is_from": "the Materials Project"}, {"formula": "AlAsO4", "space_group": "P3_121", "share_of_atoms": 0.25, "formation_energy_eV_per_atom": -2.175, "structure_is_from": "the Materials Project"}, {"formula": "Al2O3", "space_group": "R-3c", "share_of_atoms": 0.208, "formation_energy_eV_per_atom": -3.308, "structure_is_from": "the Materials Project"}], "energy_above_that_mixture_meV_per_atom": 52}, "notes_on_the_results": {"notes": ["Through its 7 O, Pb shares edges with 2 Pb, 4 Al and 1 As, and corners with 4 As. Through its 6 O, Al shares edges with 4 Pb, and corners with 2 Al (Al–O–Al 146°) and 4 As. Through its 4 O, As shares an edge with 1 Pb, and corners with 4 Pb and 4 Al.", "No moments survive from a start with parallel spins.", "The band gap is indirect, from Γ to the zone-boundary point k = (0.5, 0.5, −0.5). The least direct gap lies at a point near k = (0.26, 0, −0.27). Here k is in the reciprocal axes of the conventional cell."]}, "run_times": {"relaxation_and_ground_state": ["The learned potential PET-MAD, first guess at the structure, which DFT may not use (16 atoms): 9 s on 4 vCPUs (AMD EPYC).", "r²SCAN single point, 2 runs (16 atoms): 3 s (32 k-points) and 7 s (48 k-points, spin-polarised) on 4 vCPUs (AMD EPYC).", "r²SCAN single point (16 atoms, 192 k-points): 10 s on 16 vCPUs (Intel Xeon).", "r²SCAN relaxation (16 atoms, 48 k-points, 5 steps): 6 s on 16 vCPUs (Intel Xeon).", "r²SCAN single point with band energies (16 atoms, 48 k-points, bands at 116 k-points): 5 s on 16 vCPUs (AMD EPYC).", "r²SCAN single point with band energies, 2 runs (16 atoms, 48 k-points): 6 s (bands at 37 k-points) and 6 s (bands at 15 k-points) on 4 vCPUs (AMD EPYC).", "r²SCAN+SOC single point with band energies, 2 runs (16 atoms, 32 k-points): 7 s (with a search for the band edges over many further k-points) and 30 s (bands at 12 k-points) on 16 vCPUs.", "Together these used 18 vCPU-minutes."]}}